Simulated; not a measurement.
{"formula": "CuBSe2", "space_group": "C2/m", "property": "electric field gradients and quadrupole couplings", "method": {"name": "r²SCAN", "program": "dft", "known_error": "In our tests on 74 crystals, 83 quadrupole couplings of various elements lay typically 10% from the measured ones, and within 25% four times in five, though small ones can be far off."}, "notes": ["The gradients are for atoms at rest. Vzz is the tensor's principal value of largest size. A coupling is the size of eQVzz/h, for the isotope's tabulated quadrupole moment Q (Stone, IAEA, INDC(NDS)-0833, 2021). A site's number counts its element's sites in the structure's order.", "The remaining notes are on the crystal's structure and ground state.", "r²SCAN puts Cu's and Ag's filled d levels too high, so such a compound's gap is typically 0.6 to 1.1 eV too narrow, and can close."], "caution": "Some of these results are doubtful; see the notes after them.", "values": {"sites": {"Cu": {"Vzz_1e21_V_per_m2": 2.9, "asymmetry": 0.38, "Vzz_axis": "towards a neighbouring Se", "isotope": "63Cu", "quadrupole_coupling_size_MHz": 15.4, "highest_NQR_line_MHz": 7.9}, "B": {"Vzz_1e21_V_per_m2": -2.16, "asymmetry": 0.09, "isotope": "11B", "quadrupole_coupling_size_MHz": 2.12, "highest_NQR_line_MHz": 1.06}, "Se1": {"Vzz_1e21_V_per_m2": 10.1, "asymmetry": 0.33}, "Se2": {"Vzz_1e21_V_per_m2": -4.62, "asymmetry": 0.64}}}, "structure": {"cell": {"a": 10.091, "b": 7.264, "c": 4.068, "beta": 95.25}, "sites": [["Cu", "4e", 0.25, 0.25, 0], ["B", "4i", 0.0398, 0, 0.3288], ["Se", "4g", 0, 0.2218, 0], ["Se", "4i", 0.2452, 0, 0.3774]], "relaxed_in": "r²SCAN", "starting_structure": "a calculated one from the Alexandria database"}, "ground_state": {"method": "r²SCAN", "program": "dft", "energy_above_hull_meV_per_atom": 99, "magnetic_order": "none"}, "notes_on_the_results": {"notes": ["By Löwdin's projections, Cu's d orbitals hold 9.67 electrons, and dxy + dx²−y² − (dxz + dyz)/2 − dz² is +0.07, with z along the axis of Vzz. These counts move charge from anions to cations, so they compare only between sites with like neighbours, and to about 0.03 electron. A positive imbalance makes Vzz more positive, but uneven p orbitals, which aren't counted, often outweigh it.", "At B, Se1 and Se2, a coarser mesh of k-points may change the gradient by up to a quarter, or by 0.04 × 10²¹ V/m² where it is small.", "The remaining notes are on the crystal's structure and ground state.", "Another structure of this formula, one from the Materials Project in space group I-42d, lies 57 meV per atom below the crystal."]}, "run_times": {"this_property": ["r²SCAN single point with electric field gradients, 2 runs (8 atoms): 17 s (1,300 k-points) and 38 s (2,816 k-points) on 16 vCPUs (AMD EPYC).", "r²SCAN single point (8 atoms, 588 k-points): 14 s on 16 vCPUs (AMD EPYC).", "Together these used 18 vCPU-minutes."]}}